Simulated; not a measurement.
{"series": "A free film of polar orthorhombic (Pca2₁) Hf0.5Zr0.5O2 with (001) faces, 6 layers of cations thick, at its crystal's own lattice, with 4 × (H2O taken up) on each face of the cell", "what_changes": "what cancels the polarisation's bound charge", "about": "These values are gathered from the members' own records, and the series may have further members that aren't given here. A pair of members is compared in the methods that have both. The methods disagree on it if two put it in opposite orders, each by more than any stated margin, and it's otherwise too close to tell if one is within that margin. Signs are counted likewise. A percentage is null where the mean size is within the margin. Agreement between methods doesn't show that they're right.", "quantities": [{"quantity": "the film's energy over the compound's usual crystal, against free H2O at 0 K, in meV per cation", "methods_and_checks": [{"for": ["nothing"], "about": "Single points, in VASP unless another code is named, on r²SCAN+rVV10 structures that the learned potential PET-MAD searched, at 0 K with static nuclei. One-shot HSE06 is HSE06's energy and levels on r²SCAN+rVV10's orbitals, without self-consistency. r²SCAN+rVV10's adsorption energies of water, with no vibrations, against 10 heats measured on oxides' powders: 39% off on average (our mark is 25%), and 10 are too large in size; the changes between them are 59% off (mark 50%), and 26 of 33 go the right way. This missed our marks. r²SCAN+rVV10's adsorption energies of water and ammonia, with no vibrations, against 6 from thermal desorption off single faces of TiO2 and MgO: 24% off on average (our mark is 25%), and 5 are too large in size; the changes between them are 40% off (mark 50%), and 6 of 6 go the right way. This met our marks. r²SCAN+rVV10's surface energies with water, against 7 measured on powders: 62% off on average (our mark is 25%), and 0 are too large in size; the changes between them are 92% off (mark 50%), and 13 of 17 go the right way. This missed our marks. A search with twice the effort, from another seed, found a lower form, by over 0.02 J/m², in 3 of 34 films with an ending or moved ions that keep their phase. The largest gain was 0.09 J/m², or 8% of their mean surface energy. The records give the forms so found, but a film with no such start may have missed as much."}, {"for": ["1 × (H⁺ taken off on the polarisation's positive face and H⁺ added on its negative one)"], "about": "Single points, in VASP unless another code is named, on r²SCAN+rVV10 structures that the learned potential PET-MAD searched, at 0 K with static nuclei. One-shot HSE06 is HSE06's energy and levels on r²SCAN+rVV10's orbitals, without self-consistency. It hasn't been checked against measurements. A search with twice the effort, from another seed, found a lower form, by over 0.02 J/m², in 3 of 34 films with an ending or moved ions that keep their phase. The largest gain was 0.09 J/m², or 8% of their mean surface energy. The records give the forms so found, but a film with no such start may have missed as much."}], "members": [{"member": "nothing", "note": "It has left its phase, as it was cut, and its middle fits the monoclinic (P2₁/c) crystal. Some of its molecules are on no cation, and its levels depend on how those are turned, so they aren't compared.", "r²SCAN+rVV10": -249.7, "r²SCAN": -217.7, "PBEsol": -252.4, "LDA": -461.0, "one-shot HSE06": -153.4, "HSE06": -157.4}, {"member": "1 × (H⁺ taken off on the polarisation's positive face and H⁺ added on its negative one)", "note": "Some of its molecules are on no cation, and its levels depend on how those are turned, so they aren't compared.", "r²SCAN+rVV10": -255.4, "r²SCAN": -215.6, "PBEsol": -251.6, "LDA": -444.9, "one-shot HSE06": -130.7, "HSE06": -133.9}], "agreement": {"margin": 3.0, "all methods": {"on_each_member's_sign": {"agree": 2, "disagree": 0}, "on_each_pair's_order": {"agree": 0, "disagree": 1}}, "r²SCAN against r²SCAN+rVV10": {"on_each_member's_sign": {"agree": 2, "disagree": 0}, "on_each_pair's_order": {"agree": 0, "disagree": 0, "too_close_to_tell": 1}, "mean_difference": 35.9, "mean_absolute_difference_as_percent_of_the_mean_size": 14.2, "mean_absolute_difference_in_changes_between_members_as_percent_of_their_mean_size": 136.8}, "PBEsol against r²SCAN+rVV10": {"on_each_member's_sign": {"agree": 2, "disagree": 0}, "on_each_pair's_order": {"agree": 0, "disagree": 0, "too_close_to_tell": 1}, "mean_difference": 0.55, "mean_absolute_difference_as_percent_of_the_mean_size": 1.3, "mean_absolute_difference_in_changes_between_members_as_percent_of_their_mean_size": 114.0}, "LDA against r²SCAN+rVV10": {"on_each_member's_sign": {"agree": 2, "disagree": 0}, "on_each_pair's_order": {"agree": 0, "disagree": 1}, "mean_difference": -200.0, "mean_absolute_difference_as_percent_of_the_mean_size": 79.4, "mean_absolute_difference_in_changes_between_members_as_percent_of_their_mean_size": 382.5}, "one-shot HSE06 against r²SCAN+rVV10": {"on_each_member's_sign": {"agree": 2, "disagree": 0}, "on_each_pair's_order": {"agree": 0, "disagree": 1}, "mean_difference": 110.0, "mean_absolute_difference_as_percent_of_the_mean_size": 43.8, "mean_absolute_difference_in_changes_between_members_as_percent_of_their_mean_size": 498.2}, "HSE06 against r²SCAN+rVV10": {"on_each_member's_sign": {"agree": 2, "disagree": 0}, "on_each_pair's_order": {"agree": 0, "disagree": 1}, "mean_difference": 107.0, "mean_absolute_difference_as_percent_of_the_mean_size": 42.3, "mean_absolute_difference_in_changes_between_members_as_percent_of_their_mean_size": 512.3}}}]}